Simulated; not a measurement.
{"formula": "Sc2MgPd3", "space_group": "P-3m1", "property": "optical response and colour of a metal", "method": {"name": "r²SCAN", "program": "dft", "known_error": "In our tests on 21 metals, its reflectance near 633 nm missed the measured one by 4 percentage points in the median, but by 19 to 28 in copper, TiN and AuAl₂, and in an earlier test by 38 in VN."}, "notes": ["The spectrum is that of independent particles, without local fields or spin–orbit coupling. The free electrons' damping isn't calculated, but taken as 0.1 eV. The transitions between bands are smeared by 0.1 eV, and their lifetimes, which would smooth peaks and dips, are left out.", "A reflectance is a flat surface's at normal incidence, and the colour is that of its mirror reflection in daylight. They and ε are means over polarisations. The film is free-standing and has that mean ε, and the sunlight is AM1.5G. The sphere is far smaller than the wavelength, and a value for a range is a mean over photon energy. The dip is the lowest clear local minimum from 390 to 750 nm, and its place is only rough.", "The lowest plasmon is taken as the first energy at which ε₁ rises through zero with an ε₂ under 2, or under 5 if that zero is sharp. The strongest peak of energy loss can lie far higher. Over 8 eV ε₁ often grazes zero, so the plasmon can be many eV wide, and another zero could have counted. Its energy hasn't been tested against measurement."], "structure": {"cell": {"a": 4.604, "c": 11.247}, "sites": [["Sc", "1a", 0, 0, 0], ["Sc", "1b", 0, 0, 0.5], ["Sc", "2d", "1/3", "2/3", 0.1744], ["Mg", "2d", "1/3", "2/3", 0.6667], ["Pd", "2c", 0, 0, 0.2497], ["Pd", "2d", "1/3", "2/3", 0.4205], ["Pd", "2d", "1/3", "2/3", 0.9206]], "relaxed_in": "r²SCAN", "starting_structure": "a calculated one from the Alexandria database"}, "values": {"unscreened_plasma_energy_of_free_electrons_eV": 5.19, "polarisation_of_plasmon_and_onset": "none, as they are those of the mean ε", "lowest_plasmon_eV": 11.11, "interband_onset_eV": null, "reflectance_percent": {"450 nm": 32, "550 nm": 42, "633 nm": 57, "650 nm": 65}, "permittivity_at_633_nm": {"ε1": -4.3, "ε2": 4.5}, "dip_in_reflectance": {"wavelength_nm": 400, "reflectance_percent": 29}, "interband_ε2": {"0.5 eV": 78, "0.75 eV": 30, "1 eV": 13, "1.25 eV": 7.9, "1.5 eV": 5.1, "2 eV": 4.5, "3 eV": 6.1, "5 eV": 11}, "plasmonic_quality_−ε1/ε2_at_633_nm": 0.96, "colour_CIELAB": {"L*": 72, "a*": 4, "b*": 13, "C*": 14}, "sunlight_absorbed_by_an_opaque_piece_percent": 32, "daylight_through_a_10_nm_film_percent": 53, "width_of_hyperbolic_range_eV": 0.0, "absorption_of_a_small_sphere_in_water_um2_per_um3": {"400 to 700 nm": 33, "700 to 1350 nm": 3.8}, "mean_interband_ε2_from_800_to_2500_nm": 21}, "ground_state": {"method": "r²SCAN", "program": "dft", "energy_above_hull_meV_per_atom": 0, "magnetic_order": "none"}, "notes_on_the_results": {"notes": ["The mean ε₁ first rises through zero at 2.63 eV, but with an ε₂ of 6.2 that is too damped to count as a plasmon. The lowest zero that is sharp, or has little loss, is the plasmon at 11.11 eV.", "Up to 8 eV, the mean ε₂ of the transitions between bands has a local peak of 11 at 5.0 eV. It is already over 1 at 0.3 eV, the lowest energy that is looked at, so no onset is given. A clear window, in which it stays under 1 just above the plasmon, is looked for only where the plasmon lies under 5 eV.", "At 633 nm, depending on the polarisation, it reflects 54% across c and 63% along c, a contrast of 9 points.", "Between 0.5 and 5 eV, a small sphere of it in water absorbs with its most prominent peak at 1.96 eV, where its cross-section for each volume is 45 μm² per μm³ and ε is −3.8 + 4.5i for the polarisation that absorbs most. The sphere's plasmon needs ε₁ near −3.5 and a small ε₂."]}, "run_times": {"this_property": ["r²SCAN single point with independent-particle optics (12 atoms, 400 k-points, 200 bands, k·p interpolation between the k-points): 89 s on 4 vCPUs (AMD EPYC)."]}}